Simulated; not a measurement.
{"formula": "Ba7MnFe6F34", "space_group": "C2/m", "property": "band gap and magnetic moments under pressure", "method": {"name": "r²SCAN+U (U = 1.7 eV on Mn and 2.5 eV on Fe), from cells of slightly less and more volume with the shape and atoms relaxed, at 0 K", "program": "dft", "known_error": "In our tests of r²SCAN on nine mostly stiff crystals without moments, the gap's dE/d ln V was on average 1.0 eV from the measured one and its dE/dP 7 meV per GPa, though a soft crystal's error per GPa can be many times that, and those tests say nothing of a magnet's slopes."}, "notes": ["The remaining notes are on the crystal's structure and ground state.", "In our tests on five chlorides and bromides, the gap in r²SCAN with a U was up to 1.5 eV too narrow. We have tested no fluoride, whose gap may be several eV too narrow.", "r²SCAN+U can choose the wrong magnetic order, or give one to a crystal that really has none."], "caution": "The crystal's structure or ground state is in some doubt; see the notes after the results.", "values": {"gap_slope_with_pressure_meV_per_GPa": -65.0, "gap_slope_with_log_volume_eV": 3.69, "least_direct_gap_slope_with_log_volume_eV": 3.12, "log_moment_slope_with_log_volume": 0.02, "hydrostatic_bulk_modulus_GPa": 56.8}, "structure": {"cell": {"a": 17.111, "b": 11.378, "c": 7.706, "beta": 102.04}, "sites": [["Ba", "2a", 0, 0, 0], ["Ba", "4i", 0.2636, 0, 0.131], ["Ba", "8j", 0.1415, 0.2991, 0.2956], ["Mn", "2d", 0, 0.5, 0.5], ["Fe", "4i", 0.1744, 0, 0.541], ["Fe", "8j", 0.1098, 0.2424, 0.7987], ["F", "4i", 0.1135, 0, 0.3019], ["F", "4i", 0.2521, 0, 0.7634], ["F", "4i", 0.4317, 0, 0.6865], ["F", "8j", 0.0005, 0.2056, 0.7969], ["F", "8j", 0.0846, 0.362, 0.611], ["F", "8j", 0.1086, 0.1233, 0.6105], ["F", "8j", 0.1201, 0.3689, 0.9659], ["F", "8j", 0.1338, 0.1303, 0.9956], ["F", "8j", 0.2215, 0.2603, 0.8042], ["F", "8j", 0.2392, 0.1181, 0.4558]], "relaxed_in": "r²SCAN+U (U = 1.7 eV on Mn and 2.5 eV on Fe)", "starting_structure": "a calculated one from the Materials Project"}, "ground_state": {"method": "r²SCAN+U", "program": "dft", "energy_above_hull_meV_per_atom": 0, "band_gap_eV": 1.71, "magnetic_order": "ferrimagnetic", "kind_of_order_is_decided_in_this_method": false}, "notes_on_the_results": {"notes": ["With 2% less and more volume (steps of 0.02 in ln V), and the shape and atoms relaxed, in the same magnetic order, the pressure changes by +1.19 and −1.08 GPa, which is a bulk modulus of 56.8 GPa. Each 1% of volume changes a by 0.27%, b by 0.33% and c by 0.39%, and the angles too.", "The r²SCAN+U gap changes by −75 meV when squeezed and by +73 meV when stretched, so dE/d ln V is 3.69 eV and dE/dP is −65.0 meV per GPa.", "The least direct gap changes by −63 meV when squeezed and by +62 meV when stretched, so its dE/d ln V is 3.12 eV and its dE/dP is −54.9 meV per GPa.", "The integral of the spin density's size, which is 0.72 μB per atom, changes by −0.04% when squeezed and by +0.04% when stretched, so d ln m/d ln V is 0.02. The net moment doesn't change.", "The remaining notes are on the crystal's structure and ground state.", "The magnetic order is undecided, since the lowest states are too close to rank with confidence."]}, "run_times": {"this_property": ["r²SCAN+U relaxation in a fixed cell, 7 runs (48 atoms, 60 k-points, spin-polarised): from 81 s (3 steps) to 2.4 min (5 steps) on 16 vCPUs (AMD EPYC), summing to 13 min.", "r²SCAN+U single point with band energies, 3 runs (48 atoms, 60 k-points, bands at 37 k-points, spin-polarised): 73 to 88 s each on 16 vCPUs (AMD EPYC), summing to 4.0 min.", "Together these used 4.5 vCPU-hours."]}}